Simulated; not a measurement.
{"formula": "WOF4", "space_group": "I4", "property": "point defect", "of": {"defect": "O vacancy"}, "method": {"name": "DD-RSH-CAM supercell at one k-point, with the atoms held where r²SCAN+rVV10 left them after a search in PBEsol, and corrected for its size", "program": "VASP 6.6.1, with our DFT code for the band gap and the permittivities, and pydefect 0.10.1 for the correction", "known_error": "Seven anion vacancies' levels were 0.2 eV from measured ones on average."}, "notes": ["Charges from +2 to −2 were calculated, in a supercell of 60 atoms whose images lie 9.8 Å apart. There, at one mean-value k-point, away from Γ, VASP relaxed eight defect structures with PBEsol, and then, with r²SCAN+rVV10, the best at each charge that the defect held. A relaxation stops, often at its first step in the second functional, once it is predicted to gain under 4 meV more in the first or 8 meV in the second, and that gain is counted. One that runs out of steps may have up to 50 meV left. The size correction (after Kumagai and Oba) uses a static permittivity of 4.0 to 5.6 by axis.", "The remaining notes are on the crystal's structure and ground state.", "In a wide-gap oxide of Ti, V, Nb, Ta, Mo or W, the gap in r²SCAN+rVV10 is typically 0 to 15% below the measured edge of absorption, by our tests.", "With spin–orbit coupling a gap in r²SCAN+rVV10 is usually too narrow, so it needn't be nearer the real one than the gap without."], "caution": "Some of these results are doubtful; see the notes after them.", "structure": {"cell": {"a": 6.317, "c": 3.955}, "sites": [["W", "2a", 0, 0, 0], ["O", "2a", 0, 0, 0.4346], ["F", "8c", 0.0857, 0.2746, 0.9186]], "relaxed_in": "r²SCAN+rVV10", "starting_structure": "a calculated one from the Materials Project"}, "values": {"host_band_gap_eV": 9.04, "stable_charges": [2, 1, 0], "further_charges_may_be_stable": true, "transition_levels": [{"charges": "+2/+1", "above_valence_band_eV": 5.0, "below_conduction_band_eV": 4.04}, {"charges": "+1/0", "above_valence_band_eV": 7.92, "below_conduction_band_eV": 1.12}]}, "ground_state": {"method": "r²SCAN+rVV10", "program": "our DFT code", "energy_above_hull_meV_per_atom": 0, "magnetic_order": "none"}, "notes_on_the_results": {"notes": ["VASP then ran DD-RSH-CAM on four of the defect's structures and on the perfect cell, with the atoms held. Those are the states that were stable in r²SCAN or might become so, and the hybrid hasn't tested any other charge. The valence-band top is the perfect cell's highest level, moved by r²SCAN's step from its k-point to the true top, and the gap of 9.0 eV is DD-RSH-CAM's by our DFT code. These values leave out spin–orbit coupling, which narrows the ground state's gap by 0.13 eV. DD-RSH-CAM's share of exact exchange falls from 100% at short range to 37% at long range, which is the inverse of the crystal's electronic permittivity, and is half way between at 0.3 Å. Where a band edge is made of d levels whose shell isn't full, DD-RSH-CAM's gap can be far too wide: by 1 to 3 eV in the monoxides from MnO to NiO (Liu et al., 2020, J. Phys.: Condens. Matter 32, 015502). In our tests it is 0.7 eV too wide in TiO₂, whose shell is empty, and in LiCoO₂, whose cobalt has no moment, it is 6.5 eV where HSE06 gives 4.2.", "As the Fermi level rises through the gap, the defect's charge goes from +2 to +1, then 0. (+2/+1) lies 5.00 eV above the valence-band top and 4.04 eV below the conduction-band bottom. (+1/0) lies 7.92 eV above the valence-band top and 1.12 eV below the conduction-band bottom. No negative state was found to be stable in the gap.", "Counting from the valence-band top, the study from r²SCAN+rVV10's energies, in HSE06's gap of 6.3 eV, has (+2/+1) at 3.17 eV; (+1/0) not settled. That puts (+2/+1) 3.11 eV below HSE06's conduction-band bottom. That study's energy at a charge of +1 isn't plain r²SCAN's, whose self-interaction tends to spread a carrier. The trapped electron's energy is taken from its orbital, as calculated in the same structure without that carrier.", "At a charge of +2, its nearest W (at first 1.72 Å away) moves about 0.8 Å outwards. At a charge of +1, with one unpaired electron and 62% of the atoms' spin on one W, its nearest W (at first 1.72 Å away) moves about 0.7 Å outwards. At a charge of 0, its nearest W (at first 1.72 Å away) moves about 0.5 Å inwards.", "At a charge of +1, DD-RSH-CAM leaves a force of 3.8 eV/Å, net of any in the perfect cell, on an atom, so that state might gain up to some tenths of an eV by relaxing. With self-interaction taken out, the study in r²SCAN traps an electron 3.11 eV from the conduction-band bottom, at a charge of +1. Methods can differ by half an eV or more on such a carrier, even on one structure.", "The study in r²SCAN has these doubts, which the hybrid hasn't tested. With the Fermi level at the conduction-band bottom, F on O's site and a distant vacancy of F together cost 1.3 eV less, so there this vacancy may turn into such a pair."]}, "run_times": {"this_property": ["Our DFT code, r²SCAN DFPT permittivity and Born charges with their ground state (6 atoms, 108 k-points, further k-points of its own for the field's response): 20 s on 4 vCPUs (AMD EPYC).", "Our DFT code, RPA@r²SCAN dielectric matrix at one q-point with its ground state (6 atoms, 2×2×2 k-mesh, 708 empty bands, 150 eV screening cutoff): 11 s on 4 vCPUs (Intel Xeon).", "Our DFT code, DD-RSH-CAM single point (6 atoms, 81 k-points): 14 s on 16 vCPUs (AMD EPYC).", "Our DFT code, DD-RSH-CAM's screened stand-in single point with band energies (6 atoms, 81 k-points, bands at 5 k-points): 22 s on 16 vCPUs (Intel Xeon).", "Our DFT code, r²SCAN single point, 2 runs (6 atoms): 5 s (108 k-points) and 9 s (500 k-points) on 4 vCPUs (AMD EPYC).", "Our DFT code, r²SCAN single point with band energies, 3 runs (6 atoms, 108 k-points): from 6 s (bands at 59 k-points) to 10 s (bands at 113 k-points) on 4 vCPUs (AMD EPYC), summing to 22 s.", "Our DFT code, HSE06 single point with band energies (6 atoms, 81 k-points, bands at 5 k-points): 18 s on 16 vCPUs (AMD EPYC).", "Our DFT code, r²SCAN single point with band energies (6 atoms, 360 k-points, bands at 4 k-points): 7 s on 4 vCPUs (AMD EPYC).", "Our DFT code, r²SCAN DFPT Γ-point phonons, permittivity and Born charges with their ground state (6 atoms, 108 k-points, further k-points of its own for the field's response): 46 s on 4 vCPUs (Intel Xeon Platinum 8223CL).", "pydefect, finite-size charge corrections, 17 runs: 2 to 4 s each on 4 vCPUs, summing to 46 s.", "Its runs, timed or not, include those on the perfect crystal, and the semilocal search for the defect's structures."]}}